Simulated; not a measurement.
{"formula": "Ni2Sc2O7", "space_group": "Fd-3m", "property": "surface energy and band edges", "of": {"face": "(3 3 1)", "terminations": ["2 O, with O at 0.20 Å beneath it as cut", "O, with Ni3Sc at 0.18 Å beneath it as cut"]}, "method": {"name": "r²SCAN+U (U = 2.4 eV on Ni) on a slab", "program": "dft"}, "notes": ["The cut breaks 16.4 Sc–O (2.05 to 2.29 Å) and 9.2 Ni–O (1.85 Å) bonds per nm², for the two new faces together.", "The slab's two sides differ, so its energy and stress are their means, and any pair of numbers is in the order of the terminations.", "With a U, the d or f electrons at a face may have several states, and no other was sought.", "The slab is bare and stoichiometric. A learned potential (PET-OMat) chose its cut.", "The remaining notes are on the crystal's structure and ground state.", "In a compound of low-spin Fe, Co or Ni without moments, the gap in r²SCAN+U can be too wide as well as too narrow."], "caution": "Some of these results are doubtful; see the notes after them.", "values": {"mean_surface_energy_J_per_m2": null, "ionisation_energy_eV": null, "electron_affinity_eV": null}, "structure": {"origin_choice": 2, "cell": {"a": 9.452}, "sites": [["Ni", "16c", 0, 0, 0], ["Sc", "16d", 0.5, 0.5, 0.5], ["O", "8b", 0.375, 0.375, 0.375], ["O", "48f", 0.3351, 0.125, 0.125]], "relaxed_in": "r²SCAN+U (U = 2.4 eV on Ni)", "starting_structure": "a guess, made by putting other elements into another crystal's structure, and relaxing or resizing it with learned potentials", "slab": {"atoms": 176, "thickness_A": 17.3, "surface_cell": {"a": 6.68, "b": 14.95, "gamma": 77.1}}}, "ground_state": {"method": "r²SCAN+U", "program": "dft", "energy_above_hull_meV_per_atom": 43, "magnetic_order": "none"}, "notes_on_the_results": {"notes": ["As cut, the slab has an electric field inside, from a polar cut or from charge that passes between its sides, and it wasn't relaxed. Another termination of this face needn't have one. Such a field tilts a slab's levels, and makes its energy depend on its thickness. So its figures are unreliable, and none is given as a value."], "on_the_method": {"known_error": "None applies, since it gives no value."}}, "run_times": {"this_property": ["The learned potential PET-OMat, first guess at the structure, which DFT may not use (22 atoms): 14 s on 4 vCPUs (AMD EPYC).", "The learned potential PET-OMat, screening and relaxations of candidate slabs, 5 runs: from 1.7 min (at most 128 atoms, 1 face) to 11 min (at most 200 atoms, 2 faces) on 16 vCPUs (AMD EPYC), summing to 24 min.", "r²SCAN+U single point, 6 runs: from 12 s (22 atoms, 45 k-points) to 50 s (66 atoms, 9 k-points, cell with vacuum) on 4 vCPUs (AMD EPYC), summing to 3.2 min.", "r²SCAN+U single point, 17 runs: from 17 s (66 atoms, 9 k-points, cell with vacuum) to 17 min (176 atoms, 36 k-points, cell with vacuum) on 16 vCPUs (AMD EPYC), summing to 62 min.", "r²SCAN+U relaxation in a fixed cell, 5 runs (cell with vacuum): from 54 s (66 atoms, 9 k-points, 9 steps) to 4.2 min (110 atoms, 36 k-points, 6 steps) on 16 vCPUs (AMD EPYC), summing to 9.8 min.", "r²SCAN+U single point with band energies, 2 runs (cell with vacuum): 2.9 min (132 atoms, 15 k-points, bands at 14 k-points) and 5.4 min (110 atoms, 81 k-points, bands at 16 k-points) on 16 vCPUs (AMD EPYC).", "r²SCAN+U single point with band energies, 2 runs (22 atoms, bands at 1 k-point): 6 s (3×3×3 k-mesh) and 9 s (4×4×4 k-mesh) on 4 vCPUs (AMD EPYC).", "HSE06 single point, 3 runs: from 19 s (22 atoms, 4×4×4 k-mesh) to 4.1 min (88 atoms, 6 k-points, cell with vacuum) on 16 vCPUs (AMD EPYC), summing to 7.0 min.", "Together these used 30 vCPU-hours.", "These runs were for 6 cuts of its faces together."]}}